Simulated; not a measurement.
{"material": "amorphous Ge₂₉Sb₁₄Se₅₇", "nominal_atomic_percent": {"Ge": 29.0, "Sb": 14.0, "Se": 57.0}, "how_its_cells_were_made": "A learned potential (a NEP) cooled 6 melts of about 100 atoms (starting temperature 1200 K) at 0.7 K/ps, under 0.3 GPa, and another, PET-MAD, annealed them. VASP, in r²SCAN+rVV10 without spin, then relaxed each glass's atoms and volume at 0 K. The melts were cooled under a load, which was chosen to bring six trial glasses near their measured densities. So fast a quench leaves more disorder than a real glass has, and the composition may really crystallise or unmix.", "cell": "Number 5 of 6. One cell's values scatter about the glass's.", "atoms_in_the_cell": {"Ge": 29, "Sb": 14, "Se": 57}, "structure": {"method": "A learned potential's quench, last relaxed in r²SCAN+rVV10 by our DFT code.", "cubic_cell_side_angstrom": 14.251, "positions_angstrom": {"Ge": [[3.63, 13.94, 13.42], [1.98, 13.54, 9.65], [13.27, 3.99, 14.15], [0.33, 13.07, 6.42], [10.05, 1.5, 13.89], [2.2, 3.09, 12.67], [10.61, 5.03, 7.23], [12.09, 13.13, 3.08], [6.7, 3.06, 3.42], [10.85, 11.81, 14.11], [3.51, 5.8, 13.0], [11.04, 0.78, 6.62], [4.47, 11.29, 3.44], [11.57, 7.21, 4.06], [4.08, 10.73, 11.24], [13.29, 2.34, 3.53], [6.43, 7.83, 13.45], [6.26, 9.38, 11.5], [12.99, 5.83, 7.03], [7.52, 10.14, 8.31], [7.78, 13.67, 7.37], [2.63, 8.36, 4.73], [0.79, 1.84, 6.89], [2.46, 4.7, 5.77], [8.18, 11.09, 11.4], [4.61, 0.28, 2.55], [3.58, 8.51, 1.31], [11.81, 2.58, 10.83], [5.32, 1.81, 6.38]], "Sb": [[3.12, 10.33, 7.91], [14.13, 7.21, 9.04], [13.79, 9.54, 2.88], [12.45, 9.17, 7.82], [8.33, 11.76, 4.55], [8.85, 0.48, 10.53], [10.16, 7.52, 8.35], [12.0, 10.63, 10.33], [9.81, 4.42, 2.85], [12.02, 7.24, 12.44], [6.23, 5.54, 6.6], [6.28, 1.77, 0.13], [9.29, 8.96, 1.2], [5.24, 7.27, 9.92]], "Se": [[9.75, 6.02, 5.08], [11.95, 12.88, 5.44], [7.54, 3.24, 5.74], [7.92, 1.37, 2.18], [5.84, 5.64, 12.65], [10.98, 6.54, 1.82], [6.5, 0.95, 8.6], [10.0, 12.56, 2.17], [7.32, 5.07, 2.34], [13.76, 4.27, 2.23], [7.26, 5.69, 8.94], [2.95, 4.19, 0.39], [13.96, 12.03, 2.2], [12.54, 0.87, 1.87], [3.08, 10.8, 1.54], [13.67, 9.11, 11.72], [3.63, 13.2, 4.48], [8.94, 9.12, 6.62], [8.42, 0.11, 5.19], [11.67, 9.48, 0.39], [4.81, 9.32, 4.69], [8.07, 2.48, 12.65], [11.52, 9.55, 4.22], [9.68, 12.95, 8.58], [11.01, 3.84, 13.41], [2.52, 0.36, 1.11], [9.78, 2.64, 9.44], [1.06, 10.09, 4.99], [11.19, 0.29, 11.87], [4.34, 12.26, 9.32], [5.95, 13.52, 13.65], [8.69, 7.17, 13.66], [13.67, 6.44, 4.79], [2.49, 11.99, 12.55], [4.39, 2.65, 3.56], [2.78, 8.05, 13.36], [12.26, 5.78, 10.22], [6.49, 11.79, 6.62], [0.73, 4.11, 7.57], [4.29, 3.93, 7.45], [3.67, 1.46, 11.76], [13.38, 0.58, 8.01], [2.42, 4.88, 11.09], [2.63, 9.12, 10.17], [14.09, 6.15, 13.65], [5.5, 8.7, 7.77], [11.71, 2.79, 5.18], [2.59, 7.04, 6.7], [0.08, 2.15, 13.03], [6.64, 11.74, 2.57], [0.67, 11.64, 8.51], [2.73, 0.62, 7.52], [9.86, 9.34, 10.98], [1.02, 1.47, 4.54], [5.87, 8.02, 1.5], [8.43, 11.1, 13.93], [2.37, 7.04, 2.76]]}}, "density": {"method": "The volume that VASP's r²SCAN+rVV10 gave after the learned potential's quench.", "known_error": "It was about 4% under the measured density in 32 chalcogenide glasses and films.", "g_per_cm3": 4.77}, "thermal_conductivity": {"method": "Calculated by the harmonic theory of Allen and Feldman, in r²SCAN+rVV10 without spin, by our plane-wave PAW DFT code. That relaxed the cell's atoms again at its volume, to 0.003 eV/Å, and found its force constants by perturbation theory, at 300 eV and Γ. They were interpolated to 4×4×4 wavevectors, with the long-ranged forces of the Born charges. A mode's diffusivity sums its couplings to the others by the heat flux, and we gave that sum's delta function a Gaussian's standard deviation of 0.38 meV, which is four spacings of the lower half of the modes. The modes have Bose–Einstein statistics, and the structure is frozen at every temperature. Anharmonicity, the long free paths of sound waves, any electrons' heat and a film's interfaces are left out.", "known_error": "It usually reads low, and it failed its check on changes. For about 35 chalcogenide glasses and films at room temperature, it gave a median of about 0.75 of the measured value, and 0.6 to 1.15 for eight in ten. Most bulk selenides read about 0.7, as did Ge₂Sb₂Te₅, the best-measured film, while one laboratory's films and two Te-rich glasses mostly read high. It followed the changes among bulk Ge–Ga–Se glasses, but among like tellurides it did worse than assuming none. Other temperatures are unchecked, and many such glasses soften or crystallise below 600 K.", "at_300_k_w_per_m_k": 0.173, "along_x_y_and_z_at_300_k_w_per_m_k": [0.168, 0.185, 0.166], "by_temperature_w_per_m_k": {"100 K": 0.154, "150 K": 0.165, "200 K": 0.169, "250 K": 0.172, "300 K": 0.173, "400 K": 0.174, "500 K": 0.175, "600 K": 0.175}}, "dielectric_response": {"method": "Perturbation theory in r²SCAN+rVV10 by our DFT code, on one shifted k-point, with the ions' part from the harmonic modes at Γ. One soft mode can dominate that part in a cell.", "known_error": "These weren't checked against measurements, and defect levels in a quenched cell's gap can inflate them. In 99 chalcogenide cells the electronic constant was a median 6% above that of a method in VASP, and the static one 9%.", "electronic_dielectric_constant": 9.49, "static_dielectric_constant": 19.1, "mean_born_charges_e": {"Ge": 2.31, "Sb": 2.41, "Se": -1.77}}, "run_times": ["r²SCAN+rVV10 relaxation, perturbation theory with a field and Allen–Feldman sums in our DFT code (100 atoms): 1,021 s on 16 vCPUs (AMD EPYC)."]}